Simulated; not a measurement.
{"formula": "Pb3(B3O7)(NO3)", "space_group": "Pnma", "property": "relaxed structure and ground state", "method": {"name": "optB88-vdW", "program": "VASP 6.6.1", "in_general": "The crystal is relaxed with density functional theory in VASP, a plane-wave PAW code, using optB88-vdW, a nonlocal van der Waals functional, with spin. DFT starts from a learned potential's guess (PET-MAD or PET-OMat) where that lies near the starting structure, and from the starting structure too where the guess goes far. A few collinear magnetic orders are tried wherever a moment survives, and the relaxation keeps the starting symmetry unless such an order lowers it. All this is at 0 K, for perfectly ordered crystals, without zero-point energy, spin–orbit coupling or a Hubbard U. VASP gives the energies, forces and stresses, and our own optimiser moves the atoms and the cell, with the stress corrected for the finite cutoff.", "caveats": ["Spin–orbit coupling, which is left out, may narrow this gap. In our tests on 186 insulators with lead, pooled over methods from PBE and r²SCAN to hybrids and G₀W₀, it took 0.3 eV off the gap in the median, and up to 1.4."]}, "structure": {"cell": {"a": 10.406, "b": 8.067, "c": 11.119}, "sites": [["Pb", "4c", 0.2267, 0.25, 0.0353], ["Pb", "8d", 0.0776, 0.5199, 0.7702], ["B", "4c", 0.1604, 0.25, 0.302], ["B", "8d", 0.1227, 0.0988, 0.4958], ["N", "4c", 0.3851, 0.25, 0.5882], ["O", "4c", 0.0559, 0.25, 0.2116], ["O", "4c", 0.1035, 0.25, 0.5554], ["O", "4c", 0.2843, 0.25, 0.2379], ["O", "4c", 0.3696, 0.25, 0.7009], ["O", "8d", 0.1042, 0.6135, 0.0317], ["O", "8d", 0.12, 0.5435, 0.5621], ["O", "8d", 0.1517, 0.0961, 0.3751]], "relaxed_in": "optB88-vdW", "starting_structure": "a measured one from the Crystallography Open Database", "before_relaxation": {"space_group": "Pnma", "cell": {"a": 10.348, "b": 7.891, "c": 11.212}, "sites": [["Pb", "4c", 0.2237, 0.25, 0.0362], ["Pb", "8d", 0.0867, 0.5191, 0.7647], ["B", "4c", 0.1539, 0.25, 0.3043], ["B", "8d", 0.1232, 0.0974, 0.4963], ["N", "4c", 0.3838, 0.25, 0.5942], ["O", "4c", 0.0437, 0.25, 0.2223], ["O", "4c", 0.1002, 0.25, 0.5538], ["O", "4c", 0.2734, 0.25, 0.2332], ["O", "4c", 0.3616, 0.25, 0.7012], ["O", "8d", 0.1024, 0.6151, 0.0377], ["O", "8d", 0.1209, 0.5484, 0.561], ["O", "8d", 0.1527, 0.0952, 0.3767]]}}, "values": {"volume_Å3_per_atom": 13.73, "density_g_per_cm3": 5.89, "formation_energy_eV_per_atom": -1.768, "band_gap_eV": 2.99, "least_direct_gap_eV": 3.01, "magnetic_order": "none"}, "measured": ["Measured at an unlisted temperature: a = 10.348 Å, b = 7.891 Å and c = 11.212 Å (Song et al., Inorganic Chemistry, 2013; COD 4335616). The relaxed volume is 1.9% larger. In the measured cell, the relaxed fractional coordinates put every atom within 0.18 Å of its measured place."], "notes_on_the_results": {"notes": ["Relaxed Pb₃(B₃O₇)(NO₃): space group Pnma, 68 atoms in the primitive cell, 13.73 Å³ per atom, 5.89 g/cm³", "Neighbours: Pb1 has 4 O (3 at 2.33 and 1 at 2.65 Å) [PbO₄, all to one side, with angles of 57, 73, 92 and 111°]. Pb2 has 8 O (3 at 2.33 to 2.37 and 5 at 2.95 to 3.11 Å) [1 more O at 3.24 Å]. B1 has 4 O (1 at 1.47, 1 at 1.48 and 2 at 1.49 Å). B2 has 3 O (1 at 1.36, 1 at 1.38 and 1 at 1.40 Å). N has 3 O (1 at 1.26 and 2 at 1.27 Å). O1 has 1 B at 1.48 Å and 3 Pb (2 at 2.33 and 1 at 2.65 Å). O2 has 2 B at 1.40 Å (121° apart). O3 has 1 B at 1.47 Å and 3 Pb (1 at 2.33 and 2 at 2.37 Å). O4 has 1 N at 1.26 Å. O5 has 1 N at 1.27 Å and 2 Pb at 3.02 and 3.10 Å. O6 has 1 B at 1.36 Å and 2 Pb at 2.33 and 2.36 Å. O7 has 2 B at 1.38 and 1.49 Å (122° apart) and 1 Pb at 2.95 Å. The shortest Pb–B distance is 3.05 Å, Pb–N 3.35 Å and Pb–Pb 3.71 Å.", "Formation energy: −1.768 eV per atom, from fcc Pb (space group Fm-3m), α-rhombohedral B (space group R-3m), N₂ molecules and O₂ molecules.", "Magnetism: no moments survive from a start with parallel spins.", "Band gap (optB88-vdW): 2.99 eV, indirect, from Γ to the zone-boundary point k = (0.5, 0, 0.5). The least direct gap is 3.01 eV, at Γ. Spin–orbit coupling, which is left out, may narrow this gap. In our tests on 186 insulators with lead, pooled over methods from PBE and r²SCAN to hybrids and G₀W₀, it took 0.3 eV off the gap in the median, and up to 1.4. Here k is in the reciprocal axes of the conventional cell."]}, "run_times": {"this_calculation": ["The learned potential PET-MAD, first guess at the structure, which DFT may not use (68 atoms): 22 s on 4 vCPUs (Intel Xeon).", "VASP, optB88-vdW single point (68 atoms, 8 k-points, spin-polarised, light settings): 16 min on 32 vCPUs (AMD EPYC).", "The learned potential PET-OMat, finite-difference Hessian to precondition DFT's relaxation, 2 runs (68 atoms): 18 to 24 s each on 4 vCPUs.", "VASP, optB88-vdW relaxation, 2 runs (68 atoms): 37 min (24 k-points, 3 steps) and 48 min (8 k-points, 7 steps) on 32 vCPUs (AMD EPYC).", "VASP, optB88-vdW single point with band energies (68 atoms, 12 k-points, bands at 65 k-points): 59 min on 32 vCPUs (Intel Xeon).", "Together these used 85 vCPU-hours."]}}